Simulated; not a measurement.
{"formula": "CoPd2O6", "space_group": "P-31m", "property": "one free layer's structure and bands, and the energy to peel it off the crystal", "method": {"name": "r²SCAN+U+rVV10 (U = 2.3 eV on Co), with HSE06 for the gap that is marked so", "program": "dft", "known_error": "Layers with moments or a Hubbard U are all but untested against measurement, and in our tests of r²SCAN+rVV10 on others its exfoliation energies lay within the wide scatter of measurements for three crystals and 35% under the one measurement for a fourth, the gaps of 11 monolayers were on average a fifth narrower than tunnelling spectra give on a substrate (which itself narrows them), and the ionisation energies of three dichalcogenides were within 0.15 eV of the usual values on a substrate, so that with the narrow gaps their affinities came out 0.4 to 0.6 eV too large, while wide-gap BN's ionisation energy was 1.5 eV too small. Those tests were all without HSE06."}, "notes": ["The gap is called direct or indirect in the zone of the layer's magnetic cell.", "X lies along the layer's a, and Y along its b.", "The layer's gap and levels depend on the Hubbard U, and on the program: in our tests on three such layers, two programs' gaps differed by 0.03 to 0.5 eV.", "The layer's values leave out spin–orbit coupling.", "The free layer keeps the order of spins that it has within the crystal, and no other was tried.", "The shortest contact between the crystal's layers is O–O.", "The layer was relaxed with about 14 Å of vacuum between its images, keeping its symmetry, and wasn't tested for distortions or unstable vibrations. Its cell is converged to about 0.3% by its stress, with any steps made between relaxations in fixed cells.", "The space group and the ground state are the bulk crystal's, as are the sizes of the errors in the later notes, though their warnings about the method hold for the layer too.", "The remaining notes are on the crystal's structure and ground state.", "In our tests on oxides, the gap in r²SCAN with a U missed measured ones by 0.5 eV on average, and was about as often too wide as too narrow.", "r²SCAN+U+rVV10 can choose the wrong magnetic order, or give one to a crystal that really has none."], "caution": "Some of these results are doubtful; see the notes after them.", "structure": {"free_layer": {"layer_group_in_its_standard_setting": "p-31m", "cell": {"a": 5.133, "b": 8.892, "gamma": 90.0}, "columns": ["element", "x", "y", "height_Å", "moment_within_its_sphere_μB"], "atoms": [["Co", 0.0, 0.0, 0.0, -1.08], ["Co", 0.5, 0.5, 0.0, 1.08], ["Pd", 0.0, 0.3333, 0.0, 0.0], ["Pd", 0.0, 0.6667, 0.0, 0.0], ["Pd", 0.5, 0.1667, 0.0, 0.0], ["Pd", 0.5, 0.8333, 0.0, 0.0], ["O", 0.319, 0.0, -0.956, 0.02], ["O", 0.3405, 0.3405, -0.956, -0.03], ["O", 0.3405, 0.6595, -0.956, -0.03], ["O", 0.819, 0.5, -0.956, -0.02], ["O", 0.8405, 0.1595, -0.956, 0.03], ["O", 0.8405, 0.8405, -0.956, 0.03], ["O", 0.1595, 0.1595, 0.956, 0.03], ["O", 0.1595, 0.8405, 0.956, 0.03], ["O", 0.181, 0.5, 0.956, -0.02], ["O", 0.6595, 0.3405, 0.956, -0.03], ["O", 0.6595, 0.6595, 0.956, -0.03], ["O", 0.681, 0.0, 0.956, 0.02]], "relaxed_in": "r²SCAN+U+rVV10 (U = 2.3 eV on Co)"}, "bulk_crystal": {"cell": {"a": 5.148, "c": 4.226}, "sites": [["Co", "1a", 0, 0, 0], ["Pd", "2c", "1/3", "2/3", 0], ["O", "6k", 0.3193, 0, 0.2248]], "relaxed_in": "r²SCAN+U+rVV10 (U = 2.3 eV on Co)", "starting_structure": "a calculated one from the Alexandria database"}}, "values": {"exfoliation_energy_meV_per_Å2": 24.4, "exfoliation_energy_meV_per_atom": 62, "exfoliation_energy_from_a_better_stacking_meV_per_Å2": 24.9, "layer_band_gap_eV": 1.72, "layer_gap_is_direct": false, "layer_least_direct_gap_eV": 1.88, "layer_valence_top_at": "Y", "layer_conduction_bottom_at": "X", "layer_band_gap_hse06_eV": 2.96, "layer_ionisation_energy_eV": 8.3, "layer_electron_affinity_eV": 6.58, "layer_magnetic_order": "antiferromagnetic", "layer_thickness_between_outermost_nuclei_Å": 1.91, "layer_strain_when_freed_percent": -0.3, "layer_spacing_in_the_crystal_Å": 4.23, "shortest_contact_between_layers_Å": 2.85}, "ground_state": {"method": "r²SCAN+U+rVV10", "program": "dft", "energy_above_hull_meV_per_atom": 100, "magnetic_order": "antiferromagnetic"}, "notes_on_the_results": {"notes": ["By an estimate from runs of rigid layers, the crystal would gain 0.4 meV/Å² by sliding its layers to another stacking.", "Where the edges lie is less sure than the gap, since other valleys may come close.", "In HSE06, by the DFT code, at the same positions and without spin–orbit coupling, the layer's gap is 2.96 eV. The crystal's gap in HSE06 is 2.52 eV.", "The cell given is the layer's magnetic one, with 2 times the area of its chemical cell.", "Its electrons with a Hubbard U keep the orbitals that they fill in the crystal."]}, "run_times": {"this_property": ["r²SCAN+U+rVV10 single point, 9 runs (18 atoms, spin-polarised): from 8 s (105 k-points) to 28 s (15 k-points, cell with vacuum) on 16 vCPUs (AMD EPYC), summing to 2.4 min.", "r²SCAN+U+rVV10 relaxation in a fixed cell, 4 runs (18 atoms, 15 k-points, spin-polarised, cell with vacuum): from 26 s (4 steps) to 36 s (5 steps) on 16 vCPUs (AMD EPYC), summing to 2.2 min.", "r²SCAN+U+rVV10 single point with band energies, 2 runs (18 atoms, 15 k-points, spin-polarised, cell with vacuum): 56 s (bands at 42 k-points) and 74 s (bands at 46 k-points) on 16 vCPUs (AMD EPYC).", "HSE06 single point with band energies, 2 runs (18 atoms, 18 k-points, spin-polarised): 63 s (bands at 1 k-point) and 83 s (bands at 2 k-points) on 32 vCPUs (AMD EPYC).", "HSE06 single point with band energies (18 atoms, 45 k-points, bands at 5 k-points, spin-polarised): 54 s on 16 vCPUs (AMD EPYC).", "Together these used 3.3 vCPU-hours."]}}